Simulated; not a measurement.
{"formula": "La2RuPt3Al4", "space_group": "P-4m2", "property": "plasma frequency and Fermi velocity", "method": {"name": "r²SCAN", "program": "The DFT code and BoltzTraP2 26.3.1", "known_error": "In our tests on 28 metals, its plasma frequencies missed the measured ones by 13% in the median and were mostly too high, most of all in the magnets Fe and FeSn, at 1.7 and 2.6 times the measured."}, "notes": ["BoltzTraP2 interpolated the bands from 126 irreducible k-points. The sums over the Fermi surface are at 300 K, without spin–orbit coupling. The plasma frequency is Drude's, unscreened. All electrons are taken to have one mean free path λ, which isn't calculated. Correlations that make electrons heavier are left out."], "values": {"plasma_frequency_eV": 3.64, "rms_fermi_velocity_1e5_m_per_s": 4.03, "resistivity_times_mean_free_path_1e-16_ohm_m2": 16.4, "lowest_plasma_frequency_eV": 2.96, "highest_plasma_frequency_eV": 3.93, "resistivity_times_mean_free_path_along_best_axis_1e-16_ohm_m2": 13.8, "resistivity_times_mean_free_path_along_worst_axis_1e-16_ohm_m2": 25.9}, "structure": {"cell": {"a": 4.354, "c": 10.167}, "sites": [["La", "2g", 0, 0.5, 0.2397], ["Ru", "1a", 0, 0, 0], ["Pt", "1b", 0.5, 0.5, 0], ["Pt", "2g", 0, 0.5, 0.6311], ["Al", "1c", 0.5, 0.5, 0.5], ["Al", "1d", 0, 0, 0.5], ["Al", "2g", 0, 0.5, 0.8806]], "relaxed_in": "r²SCAN", "starting_structure": "a calculated one from the Alexandria database"}, "ground_state": {"method": "r²SCAN", "program": "dft", "energy_above_hull_meV_per_atom": 28, "magnetic_order": "none"}, "notes_on_the_results": {"notes": ["The plasma frequency is 3.93 eV in the ab plane and 2.96 along c, with a root mean square of 3.64. On their own k-mesh, these sums have 0.60 states per eV and atom at the Fermi level.", "The resistivity times λ is 13.8 × 10⁻¹⁶ Ω m² in the ab plane and 25.9 along c, with a harmonic mean of 16.4."]}, "run_times": {"this_property": ["r²SCAN single point with band energies (10 atoms, 256 k-points, bands at 50 k-points): 26 s on 4 vCPUs (AMD EPYC).", "r²SCAN single point with band energies, 2 runs (10 atoms, 256 k-points): 11 s (bands at 126 k-points) and 22 s (bands at 320 k-points) on 16 vCPUs (AMD EPYC).", "BoltzTraP2, band interpolation and Boltzmann transport, 2 runs (10 atoms, 9 bands): 4 s (50 irreducible k-points) and 5 s (126 irreducible k-points) on 4 vCPUs (AMD EPYC).", "Together these used 11 vCPU-minutes."]}}